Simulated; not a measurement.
{"material": "amorphous In₃₆Zn₃₆Ge₂₈ oxide", "family": "amorphous oxide semiconductors", "design": {"base": "Zn", "second": "Ge", "second_percent": 28, "third": "In", "third_percent": 36, "fourth": null, "fourth_percent": 0}, "nominal_atomic_percent": {"Ge": 11.38, "In": 14.63, "O": 59.35, "Zn": 14.63}, "method": "One cell of this glass, which learned potentials quenched from the melt and DFT then relaxed. One cell's values scatter about the glass's. Springs kept the hot anions from pairing. So fast a quench leaves more disorder than a real glass has, and the composition may really crystallise or unmix. VASP then calculated the cells in r²SCAN+rVV10 at one k-point, without spin. A cell counts as relaxed if no force is over 0.15 eV/Å. A learned potential proposes how the ions follow a strain or a field, and directions in which it slides are pinned. That can leave one cell's modulus a fifth too high. The moduli are Voigt's averages, an upper bound. Neighbours are counted within 1.32 times the cation's usual distance to its three nearest anions, and their means are over the cations. The mean bond length averages each kind of bond's median. The formation energy is from the elements' crystals and molecules, whose runs had their own cutoff and k-meshes, with no correction. The electrons' responses are plain r²SCAN's. ε∞ is from our DFT code, by perturbation theory on a 3×3×3 mesh, with the cells as VASP had relaxed them. The ions' part of κ is VASP's, with Born charges from a finite field at one k-point. The spectrum is VASP's, of independent electrons on a 3×3×3 mesh, with the empty bands raised by HSE06's shift. Tauc's line is fitted where α is 30,000 to 200,000 per cm, and no gap is given where it ends well below the cells' lowest transitions. The index is at 633 nm, from our DFT code's ε∞, with that spectrum's dispersion.", "check_against_measurements": {"summary": "Against measurements on dense films and bulk glasses of oxides and oxynitrides, this method's mean error, and its root-mean-square error in a change, were: density 1% low and 5% (45 cases); Young's modulus 18% low and 21% (29 cases); index 1% high and 3% (34 cases); dielectric constant κ 3% low and 37% (76 cases); Tauc gap 13% low and 23% (31 cases, and 1 with no value). Over amorphous materials of all sorts, they were 1% high and 2% for 50 bond lengths, and 1% high and 13% for 53 coordination numbers. No formation energy or thermal conductivity was compared. Those cases had ε∞ from VASP's finite field at one k-point, so the index and κ with our DFT code's ε∞ haven't been compared with measurements.", "properties": {"density": {"bar": "met", "least_change_taken_as_resolved": "12%"}, "Young's modulus": {"bar": "missed, with an error in a change of 21% (23% among films), against a bar of 11% and 64% for predicting no change", "least_change_taken_as_resolved": "26%"}, "refractive index": {"bar": "missed, with an error in a change of 4.1% among films, against a bar of 3.5% and 19% for predicting no change", "least_change_taken_as_resolved": "7%"}, "dielectric constant κ": {"bar": "missed, with an error in a change of 37% (45% among films), against a bar of 15% and 90% for predicting no change", "least_change_taken_as_resolved": "57%"}, "mean bond length": {"bar": "missed, with an error in a change of 2.7% among films, against a bar of 2% and 22% for predicting no change", "least_change_taken_as_resolved": "4%"}, "mean coordination number": {"bar": "missed, with an error in a change of 13% (15% among films), against a bar of 10% and 69% for predicting no change", "least_change_taken_as_resolved": "17%"}}}, "atoms_in_the_cell": {"Ge": 11, "In": 14, "O": 57, "Zn": 14}, "density_g_per_cm3": 5.711, "youngs_modulus_gpa": 92.16, "mean_coordination": 4.821, "mean_bond_length_angstrom": 2.018, "formation_energy_ev_per_atom": -1.715, "static_dielectric_constant": 11.768, "refractive_index": 2.021, "bulk_modulus_gpa": 84.526, "shear_modulus_gpa": 34.955, "electronic_dielectric_constant": 3.908, "hse06_gap_between_levels_at_gamma_ev": 2.738, "failures": [], "structure_from_the_learned_potential": {"cubic_cell_side_angstrom": 10.758, "positions_angstrom": {"Ge": [[7.149, 10.218, 0.518], [10.391, 10.017, 3.363], [7.128, 6.182, 7.418], [1.884, 2.881, 1.066], [7.553, 8.882, 3.501], [8.413, 1.639, 2.557], [10.2, 5.637, 6.335], [0.059, 8.711, 9.228], [1.965, 6.617, 5.598], [8.145, 0.939, 6.914], [10.356, 3.908, 8.975]], "In": [[5.31, 4.805, 0.052], [2.994, 9.683, 7.907], [4.869, 8.219, 5.55], [6.287, 9.433, 8.294], [3.265, 7.644, 10.5], [7.367, 2.23, 9.983], [4.294, 9.597, 2.771], [5.542, 0.825, 5.137], [8.497, 5.487, 3.568], [2.776, 5.521, 2.873], [10.711, 0.685, 8.028], [1.888, 3.036, 6.58], [1.427, 0.087, 0.621], [7.984, 7.107, 0.023]], "O": [[0.124, 9.425, 1.79], [7.308, 7.21, 3.775], [9.226, 5.971, 1.527], [6.583, 4.78, 3.759], [6.808, 3.486, 0.982], [3.999, 5.944, 9.626], [0.644, 2.673, 8.273], [7.542, 8.998, 10.031], [6.185, 6.578, 0.889], [3.711, 0.172, 4.241], [9.99, 4.793, 4.762], [4.407, 7.658, 3.534], [0.234, 7.214, 6.131], [1.488, 6.823, 3.869], [6.156, 9.655, 4.238], [9.529, 4.626, 7.607], [4.796, 10.065, 6.735], [2.939, 7.921, 6.344], [5.548, 3.112, 9.409], [7.69, 9.978, 6.801], [2.756, 1.506, 1.836], [9.058, 3.548, 10.06], [1.101, 9.671, 4.193], [1.889, 0.512, 7.056], [10.011, 7.448, 10.1], [1.525, 2.268, 4.716], [3.042, 3.53, 10.684], [5.558, 10.304, 1.332], [0.534, 2.002, 0.452], [8.15, 0.958, 0.905], [8.641, 1.327, 8.562], [1.385, 3.979, 2.368], [6.256, 4.864, 6.666], [10.276, 9.307, 7.683], [9.111, 9.192, 4.319], [2.918, 0.515, 9.697], [9.126, 3.264, 2.661], [4.705, 2.76, 4.515], [4.463, 8.975, 9.345], [3.379, 5.477, 4.989], [4.484, 4.701, 2.1], [3.498, 3.41, 7.765], [6.123, 7.613, 7.106], [9.876, 0.917, 3.232], [7.952, 9.201, 1.839], [8.552, 6.649, 6.403], [6.296, 0.375, 9.816], [1.286, 5.094, 6.523], [7.327, 5.954, 9.116], [0.745, 4.968, 9.773], [2.877, 9.279, 1.241], [9.687, 1.119, 6.144], [6.623, 1.82, 6.616], [1.971, 6.708, 1.188], [6.92, 1.552, 3.422], [1.782, 8.313, 9.102], [0.077, 10.348, 9.887]], "Zn": [[4.46, 10.601, 10.54], [5.541, 3.331, 7.517], [1.902, 0.249, 5.19], [0.083, 3.21, 3.743], [2.593, 4.781, 9.146], [8.633, 4.216, 1.005], [9.238, 8.569, 6.282], [5.115, 4.638, 5.094], [5.712, 6.332, 2.735], [5.884, 3.242, 2.78], [1.534, 8.212, 2.496], [3.187, 2.068, 3.596], [3.689, 2.221, 9.352], [0.241, 6.173, 0.514]]}}, "structure_relaxed_by_dft": {"cubic_cell_side_angstrom": 10.717, "positions_angstrom": {"Ge": [[7.133, 10.185, 0.498], [10.358, 9.976, 3.338], [7.103, 6.152, 7.414], [1.87, 2.916, 1.023], [7.52, 8.841, 3.484], [8.378, 1.638, 2.556], [10.174, 5.604, 6.363], [0.047, 8.661, 9.2], [1.957, 6.595, 5.607], [8.147, 0.963, 6.855], [10.326, 3.873, 8.978]], "In": [[5.252, 4.781, 0.039], [2.984, 9.641, 7.877], [4.861, 8.174, 5.526], [6.275, 9.43, 8.246], [3.28, 7.608, 10.458], [7.339, 2.234, 9.94], [4.277, 9.546, 2.755], [5.515, 0.814, 5.123], [8.466, 5.457, 3.624], [2.761, 5.507, 2.879], [10.684, 0.681, 8.013], [1.893, 3.003, 6.531], [1.421, 0.107, 0.614], [7.934, 7.097, 0.058]], "O": [[0.123, 9.38, 1.761], [7.266, 7.174, 3.798], [9.173, 5.981, 1.571], [6.556, 4.744, 3.75], [6.763, 3.475, 0.978], [3.987, 5.93, 9.536], [0.661, 2.662, 8.241], [7.547, 8.972, 9.963], [6.095, 6.592, 0.875], [3.689, 0.171, 4.204], [9.977, 4.752, 4.788], [4.364, 7.601, 3.516], [0.244, 7.191, 6.152], [1.454, 6.79, 3.875], [6.114, 9.609, 4.212], [9.473, 4.593, 7.62], [4.785, 10.05, 6.701], [2.94, 7.908, 6.335], [5.526, 3.103, 9.364], [7.667, 9.965, 6.735], [2.74, 1.525, 1.79], [9.021, 3.531, 10.062], [1.107, 9.604, 4.168], [1.894, 0.519, 7.024], [9.957, 7.391, 10.065], [1.518, 2.248, 4.673], [3.047, 3.551, 10.606], [5.549, 10.27, 1.332], [0.524, 2.027, 0.401], [8.138, 0.956, 0.9], [8.621, 1.339, 8.518], [1.354, 3.991, 2.344], [6.249, 4.84, 6.636], [10.23, 9.279, 7.654], [9.077, 9.162, 4.3], [2.896, 0.512, 9.646], [9.07, 3.272, 2.68], [4.669, 2.739, 4.528], [4.461, 8.948, 9.307], [3.351, 5.443, 4.997], [4.449, 4.654, 2.094], [3.506, 3.38, 7.699], [6.115, 7.596, 7.081], [9.862, 0.928, 3.21], [7.922, 9.131, 1.811], [8.529, 6.613, 6.389], [6.268, 0.387, 9.771], [1.3, 5.069, 6.583], [7.276, 5.921, 9.119], [0.753, 4.951, 9.758], [2.876, 9.256, 1.216], [9.7, 1.144, 6.098], [6.621, 1.84, 6.562], [1.986, 6.68, 1.189], [6.879, 1.517, 3.415], [1.775, 8.27, 9.076], [0.07, 10.304, 9.864]], "Zn": [[4.431, 10.56, 10.517], [5.532, 3.297, 7.471], [1.908, 0.232, 5.162], [0.077, 3.187, 3.732], [2.573, 4.783, 9.011], [8.573, 4.235, 1.025], [9.212, 8.533, 6.245], [5.088, 4.618, 5.086], [5.689, 6.289, 2.728], [5.842, 3.21, 2.773], [1.542, 8.178, 2.493], [3.175, 2.062, 3.555], [3.674, 2.211, 9.301], [0.238, 6.142, 0.545]]}}, "run_times": ["r²SCAN response to a field in our DFT code, 4 runs (96 atoms): 26 to 30 s each on one H100."]}